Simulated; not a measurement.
{"formula": "Mg3PdSn", "space_group": "Pmma", "property": "plasma frequency and Fermi velocity", "method": {"name": "r²SCAN", "program": "The DFT code and BoltzTraP2 26.3.1", "known_error": "In our tests on 28 metals, its plasma frequencies missed the measured ones by 13% in the median and were mostly too high, most of all in the magnets Fe and FeSn, at 1.7 and 2.6 times the measured."}, "notes": ["BoltzTraP2 interpolated the bands from 8250 irreducible k-points. The sums over the Fermi surface are at 300 K, without spin–orbit coupling. The plasma frequency is Drude's, unscreened. All electrons are taken to have one mean free path λ, which isn't calculated. Correlations that make electrons heavier are left out."], "values": {"plasma_frequency_eV": 5.82, "rms_fermi_velocity_1e5_m_per_s": 10.2, "resistivity_times_mean_free_path_1e-16_ohm_m2": 15.6, "lowest_plasma_frequency_eV": 4.93, "highest_plasma_frequency_eV": 6.86, "resistivity_times_mean_free_path_along_best_axis_1e-16_ohm_m2": 12.1, "resistivity_times_mean_free_path_along_worst_axis_1e-16_ohm_m2": 20.4}, "structure": {"cell": {"a": 8.779, "b": 3.063, "c": 7.669}, "sites": [["Mg", "2e", 0.25, 0, 0.0651], ["Mg", "4i", 0.046, 0, 0.7114], ["Pd", "2b", 0, 0.5, 0], ["Sn", "2f", 0.25, 0.5, 0.4464]], "relaxed_in": "r²SCAN", "starting_structure": "a calculated one from the Alexandria database"}, "ground_state": {"method": "r²SCAN", "program": "dft", "energy_above_hull_meV_per_atom": 95, "magnetic_order": "none"}, "notes_on_the_results": {"notes": ["The plasma frequency is 6.86 eV along b, 5.51 along a and 4.93 along c, with a root mean square of 5.82. On their own k-mesh, these sums have 0.26 states per eV and atom at the Fermi level.", "The resistivity times λ is 12.1 × 10⁻¹⁶ Ω m² along b, 16.4 along a and 20.4 along c, with a harmonic mean of 15.6."]}, "run_times": {"this_property": ["r²SCAN single point with band energies, 16 runs (10 atoms, 216 k-points): from 4 s (bands at 78 k-points) to 35 s (bands at 1,650 k-points) on 16 vCPUs, summing to 5.0 min.", "BoltzTraP2, band interpolation and Boltzmann transport, 5 runs (10 atoms): from 13 s (4 bands, 78 irreducible k-points) to 79 s (5 bands, 3,024 irreducible k-points) on 4 vCPUs (Intel Xeon), summing to 2.5 min.", "BoltzTraP2, band interpolation and Boltzmann transport (10 atoms, 5 bands, 8,250 irreducible k-points): 3.8 min on 32 vCPUs (Intel Xeon).", "Together these used 3.5 vCPU-hours."]}}